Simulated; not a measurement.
{"formula": "SrLaPd4Si4", "space_group": "P4/mmm", "property": "electric field gradients and quadrupole couplings", "method": {"name": "r²SCAN", "program": "our DFT code", "known_error": "In our tests on 74 crystals, 83 quadrupole couplings of various elements lay typically 10% from the measured ones, and within 25% four times in five, though small ones can be far off."}, "notes": ["The gradients are for atoms at rest. Vzz is the tensor's principal value of largest size. A coupling is the size of eQVzz/h, for the isotope's tabulated quadrupole moment Q (Stone, IAEA, INDC(NDS)-0833, 2021). A site's number counts its element's sites in the structure's order.", "The gradient at Pd is what is left of large parts that cancel. In our repeats of gradients over 0.3 × 10²¹ V/m² that passed our other checks, our DFT code's and VASP's sizes differed by over a quarter at 3 of 36 sites of Pd and 12 of 55 of Pt."], "caution": "Some of these results are doubtful; see the notes after them.", "structure": {"cell": {"a": 4.304, "c": 9.927}, "sites": [["Sr", "1a", 0, 0, 0], ["La", "1d", 0.5, 0.5, 0.5], ["Pd", "4i", 0, 0.5, 0.2501], ["Si", "2g", 0, 0, 0.3777], ["Si", "2h", 0.5, 0.5, 0.1266]], "relaxed_in": "r²SCAN", "starting_structure": "a guess, made by putting other elements into another crystal's structure, and relaxing or resizing it with learned potentials"}, "values": {"sites": {"Sr": {"Vzz_1e21_V_per_m2": -1.49, "asymmetry": 0.0, "isotope": "87Sr", "quadrupole_coupling_size_MHz": 11.0, "highest_NQR_line_MHz": 1.83}, "La": {"Vzz_1e21_V_per_m2": -0.33, "asymmetry": 0.0, "Vzz_axis": "along c", "isotope": "139La", "quadrupole_coupling_size_MHz": 1.64, "highest_NQR_line_MHz": 0.352}, "Pd": {"Vzz_1e21_V_per_m2": 1.87, "asymmetry": 0.21, "isotope": "105Pd", "quadrupole_coupling_size_MHz": 29.9, "highest_NQR_line_MHz": 8.89}, "Si1": {"Vzz_1e21_V_per_m2": 2.07, "asymmetry": 0.0}, "Si2": {"Vzz_1e21_V_per_m2": 1.28, "asymmetry": 0.0}}}, "ground_state": {"method": "r²SCAN", "program": "our DFT code", "energy_above_hull_meV_per_atom": 3, "magnetic_order": "none"}, "notes_on_the_results": {"notes": ["At La, a coarser mesh of k-points changes the gradient by 10%.", "At Sr, Pd, Si1 and Si2, a coarser mesh of k-points may change the gradient by up to a quarter, or by 0.04 × 10²¹ V/m² where it is small."]}, "run_times": {"this_property": ["Our DFT code, r²SCAN single point with electric field gradients (10 atoms, 2,250 k-points): 14 s on 16 vCPUs (AMD EPYC).", "Our DFT code, r²SCAN single point with electric field gradients (10 atoms, 1,024 k-points): 22 s on 4 vCPUs (AMD EPYC).", "Together these used 5.2 vCPU-minutes."]}}